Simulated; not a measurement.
{"material": "amorphous SiO₂/largely crystalline HfO₂ with an oxide layer of Ho", "family": "dipole layers between amorphous silica and largely crystalline hafnia", "design": {"dopant": "Ho", "codopant": null, "share": 50}, "added_cations_1e14_per_cm2": {"Ho": 7.26}, "method": "Learned potentials made this structure. NEP89 quenched the two films, and PET-MAD relaxed them, and then, with every mass set to 25 u, melted the middle of the stack at 5000 K, held it at 3200 K for 4.5 ps, cooled it to 1400 K in 9 ps and then to 100 K, and relaxed it. r²SCAN in our DFT code at 500 eV (PAW, Γ point, dipole correction) then relaxed it for up to 12 steps, towards 0.12 eV/Å. Atoms tagged 0 stayed where the potentials put them, and those tagged 2 moved as one body. The undoped stacks' and crystalline oxides' values were calculated beforehand in our DFT code, with the same PAW files. A threshold shift is the vacuum step of a blank, which is the same stack with a layer of HfO₂, less this stack's. The learned potential is poor for open 4f shells, so it melted Y in place of Ho, and only the DFT relaxation tells the two apart. There Ho is trivalent, with its 4f electrons held in the core, so their levels are left out of the gap.", "check_against_measurements": "This method missed its check: for six elements, differences between mean shifts were 0.32 V off, where 0.25 was allowed and predicting no change gives 0.44. That supports a large change's direction, and not its size. The other quantities are unchecked. No measured shift was compared for Ho.", "limits": "There is no silicon channel, gate metal or fixed charge, and the layer was put at the interface by hand. The potentials have no explicit long-range electrostatics. PET-MAD's energies favour large dipoles more than r²SCAN's do, so it probably exaggerates differences between layers. The slab's free faces can set its gap. The melt's height is fixed by an assumed volume for each oxide, which the added thickness mostly repeats.", "note": "This is one small glass. Its step scatters from glass to glass by 0.6 to 1.2 V, depending on the layer, so only the mean of many is a prediction. A state's shares are as our DFT code divides it among the atoms, and another division would give other shares.", "caution": "Some of these results are doubtful; see the notes after them.", "zero_of_the_shifts": "The blank only adds HfO₂ to HfO₂, which should shift nothing, yet its vacuum step lies 0.26 ± 0.05 V from that of the stack with no layer, for an unknown cause. So the zero of these shifts is unsure by about that much, and those from the blank were mostly more negative than the measured ones.", "threshold_shift_of_all_cells_V": {"mean": -0.288, "standard_error": 0.065, "cells": 128, "mean_from_the_stack_with_no_layer": -0.023}, "r2SCAN": {"vacuum_step_hafnia_less_silica_eV": -1.268, "slab_gap_eV": 3.305, "highest_filled_state_shares": {"O": 0.95, "Si": 0.02, "Hf": 0.0, "Ho": 0.02}, "lowest_empty_state_shares": {"O": 0.44, "Si": 0.0, "Hf": 0.56, "Ho": 0.0}, "threshold_shift_V": -0.407, "largest_force_left_eV_per_angstrom": 0.113, "dopants": {"Ho": {"effective_coordination_number": 4.6, "oxygen_bond_angstrom": 2.203, "share_of_its_oxygens_on_Si": 0.57, "share_of_its_oxygens_on_Hf": 0.54}}, "Si_O_Si_bridges": 38, "oxygens_on_one_Si": 20, "O_O_bonds": 0}, "structure_from_the_learned_potentials": {"cell_angstrom": [10.5, 10.5, 29.0], "elements": "O O O Si O O O Si Si Si O O O O Si O O O O O O O O O O Si Si O O O Si Si O Si O O Si O O O Si Si Si O Si O O Si O O O O O O O O Si O Si O O Si Si O Si O Si Si O Si O O O Hf O O Hf O O Hf O O O Hf O O Hf Hf Hf O O Hf Hf O O O Hf Hf O O O O O O O Hf O Hf Hf Hf O O O O O O O Hf O O Hf O O Hf O Hf O O O Hf Hf O Hf O O O O O O O O Hf Hf O Ho O O Ho O O Ho Ho O O O O O Ho O Ho O O Ho Ho", "tags": "10011101101011011000001010011010111000100000101001110010001011000011011122122111111212222111221121222212211112121222111122112111111121211222212111111111111111111111", "positions_angstrom": [[6.333, 1.388, 11.574], [8.244, 7.063, 5.044], [1.873, 1.411, 6.863], [4.195, 9.484, 15.195], [4.088, 0.002, 13.976], [2.582, 6.078, 9.949], [1.326, 9.439, 7.132], [6.833, 6.127, 10.855], [9.813, 2.698, 9.476], [7.905, 9.722, 8.339], [4.574, 2.403, 16.311], [9.821, 8.393, 6.322], [9.798, 7.43, 13.21], [2.253, 0.65, 11.449], [4.308, 3.884, 6.252], [0.623, 2.541, 10.39], [5.166, 6.205, 10.906], [9.495, 9.501, 8.669], [7.973, 9.884, 5.128], [5.726, 4.216, 5.529], [7.394, 2.097, 5.396], [3.8, 10.243, 7.357], [7.553, 9.403, 13.629], [7.485, 3.846, 7.445], [7.267, 5.59, 9.334], [7.238, 3.66, 5.832], [0.405, 1.994, 6.612], [2.144, 2.757, 12.62], [6.353, 2.663, 19.97], [1.698, 5.361, 7.599], [10.137, 6.067, 17.824], [2.68, 9.256, 7.98], [4.116, 3.881, 10.445], [1.95, 9.54, 11.08], [8.513, 1.973, 10.198], [7.784, 0.582, 7.458], [1.443, 4.853, 6.068], [3.001, 4.612, 5.558], [7.228, 5.122, 12.119], [8.394, 4.509, 5.054], [8.338, 4.94, 8.303], [3.43, 1.327, 7.252], [1.965, 6.646, 8.538], [0.536, 7.417, 8.595], [6.97, 1.383, 10.094], [4.382, 4.26, 7.856], [9.446, 4.251, 9.276], [0.031, 8.687, 7.724], [7.431, 8.528, 7.3], [2.369, 9.574, 9.513], [2.797, 8.607, 12.041], [6.128, 2.505, 9.262], [0.649, 3.451, 5.975], [0.347, 5.81, 5.265], [7.122, 10.27, 9.668], [4.195, 2.248, 6.165], [9.213, 5.822, 5.58], [9.158, 5.789, 7.207], [9.922, 9.746, 16.163], [9.852, 1.128, 5.732], [3.221, 5.309, 12.499], [1.118, 1.814, 11.764], [8.248, 0.815, 5.904], [3.086, 7.684, 7.919], [8.273, 8.459, 5.885], [10.147, 2.132, 8.008], [3.722, 5.437, 10.958], [4.66, 3.207, 9.082], [3.798, 1.894, 8.724], [7.266, 8.664, 14.996], [0.413, 9.236, 11.414], [7.508, 7.556, 10.998], [9.198, 1.152, 21.681], [5.275, 9.988, 22.381], [8.767, 2.09, 18.969], [4.001, 2.846, 23.579], [5.474, 6.309, 22.069], [3.807, 10.11, 16.627], [9.512, 7.999, 21.258], [2.643, 1.109, 19.768], [1.499, 2.884, 15.411], [10.451, 4.71, 18.701], [3.888, 10.207, 19.345], [2.894, 7.872, 23.325], [9.79, 7.356, 18.783], [1.106, 4.522, 21.886], [5.368, 2.776, 22.039], [7.828, 1.109, 23.217], [0.437, 6.518, 21.869], [5.794, 9.136, 15.61], [8.95, 10.022, 19.582], [1.769, 4.366, 13.922], [2.654, 4.525, 23.188], [3.455, 9.826, 23.774], [8.979, 3.971, 21.345], [7.167, 6.994, 21.074], [0.036, 2.72, 22.146], [5.065, 9.359, 17.979], [6.074, 8.257, 22.87], [6.923, 6.096, 23.566], [3.86, 4.429, 21.543], [6.389, 4.494, 21.662], [6.391, 0.47, 17.862], [8.788, 9.63, 23.179], [1.2, 8.467, 22.416], [1.81, 4.356, 19.61], [7.056, 3.875, 17.605], [6.936, 5.814, 16.874], [7.845, 3.89, 19.481], [8.049, 7.731, 22.74], [10.326, 1.304, 12.54], [9.197, 2.779, 23.698], [5.009, 6.051, 16.355], [1.523, 2.855, 23.751], [1.625, 6.28, 23.63], [1.178, 0.863, 22.21], [6.419, 9.428, 20.166], [7.875, 7.906, 19.433], [7.697, 5.842, 18.906], [3.343, 4.631, 15.192], [10.286, 9.959, 21.617], [3.928, 7.899, 21.667], [6.556, 7.856, 17.923], [7.212, 0.758, 19.623], [6.212, 0.166, 23.956], [2.954, 6.376, 16.318], [0.338, 9.409, 17.482], [3.275, 2.9, 19.222], [7.104, 4.531, 15.107], [1.485, 8.13, 18.729], [10.32, 0.813, 18.526], [1.065, 10.051, 19.88], [7.96, 4.422, 23.064], [2.579, 4.78, 17.759], [6.491, 1.048, 21.652], [1.546, 6.495, 20.11], [9.124, 5.86, 16.586], [6.722, 2.861, 23.547], [9.353, 6.155, 23.076], [3.878, 1.05, 21.703], [4.079, 6.137, 23.588], [2.875, 2.924, 16.9], [2.754, 1.245, 23.349], [1.685, 1.406, 17.919], [6.659, 2.292, 16.202], [8.055, 1.942, 14.537], [1.361, 6.206, 14.712], [7.458, 2.966, 12.801], [10.214, 4.011, 13.733], [8.512, 8.956, 16.073], [1.343, 8.177, 13.617], [4.217, 1.56, 12.591], [0.266, 9.86, 14.802], [1.046, 6.752, 17.266], [0.88, 2.5, 20.197], [9.565, 0.813, 16.638], [7.178, 7.033, 14.956], [9.07, 5.792, 14.33], [5.402, 3.127, 13.46], [5.269, 5.204, 14.123], [3.317, 8.079, 15.021], [3.273, 7.817, 17.955], [8.813, 8.884, 11.981], [10.205, 1.808, 14.624]]}, "structure_after_r2SCAN": {"cell_angstrom": [10.5, 10.5, 29.0], "elements": "O O O Si O O O Si Si Si O O O O Si O O O O O O O O O O Si Si O O O Si Si O Si O O Si O O O Si Si Si O Si O O Si O O O O O O O O Si O Si O O Si Si O Si O Si Si O Si O O O Hf O O Hf O O Hf O O O Hf O O Hf Hf Hf O O Hf Hf O O O Hf Hf O O O O O O O Hf O Hf Hf Hf O O O O O O O Hf O O Hf O O Hf O Hf O O O Hf Hf O Hf O O O O O O O O Hf Hf O Ho O O Ho O O Ho Ho O O O O O Ho O Ho O O Ho Ho", "tags": "10011101101011011000001010011010111000100000101001110010001011000011011122122111111212222111221121222212211112121222111122112111111121211222212111111111111111111111", "positions_angstrom": [[6.358, 1.586, 11.523], [8.244, 7.063, 5.044], [1.873, 1.411, 6.863], [4.255, 9.917, 15.012], [4.126, 0.399, 13.774], [2.624, 6.08, 9.925], [1.326, 9.439, 7.132], [6.913, 6.317, 10.76], [9.858, 2.748, 9.454], [7.905, 9.722, 8.339], [4.721, 2.867, 16.201], [9.821, 8.393, 6.322], [9.818, 7.727, 13.101], [2.346, 0.88, 11.372], [4.308, 3.884, 6.252], [0.73, 2.692, 10.272], [5.248, 6.326, 10.778], [9.495, 9.501, 8.669], [7.973, 9.884, 5.128], [5.726, 4.216, 5.529], [7.394, 2.097, 5.396], [3.8, 10.243, 7.357], [7.629, 9.764, 13.403], [7.485, 3.846, 7.445], [7.285, 5.636, 9.298], [7.238, 3.66, 5.832], [0.405, 1.994, 6.612], [2.208, 3.052, 12.507], [6.495, 3.23, 19.769], [1.698, 5.361, 7.599], [10.207, 6.604, 17.596], [2.68, 9.256, 7.98], [4.224, 3.93, 10.435], [1.999, 9.768, 11.049], [8.562, 2.022, 10.179], [7.784, 0.582, 7.458], [1.443, 4.853, 6.068], [3.001, 4.612, 5.558], [7.352, 5.417, 12.081], [8.394, 4.509, 5.054], [8.338, 4.94, 8.303], [3.43, 1.327, 7.252], [1.965, 6.646, 8.538], [0.536, 7.417, 8.595], [7.017, 1.447, 10.064], [4.382, 4.26, 7.856], [9.45, 4.29, 9.279], [0.031, 8.687, 7.724], [7.431, 8.528, 7.3], [2.387, 9.666, 9.487], [2.795, 8.798, 12.012], [6.156, 2.505, 9.173], [0.649, 3.451, 5.975], [0.347, 5.81, 5.265], [7.154, 10.331, 9.674], [4.195, 2.248, 6.165], [9.213, 5.822, 5.58], [9.158, 5.789, 7.207], [9.964, 10.209, 15.99], [9.852, 1.128, 5.732], [3.388, 5.495, 12.435], [1.218, 2.052, 11.682], [8.248, 0.815, 5.904], [3.086, 7.684, 7.919], [8.273, 8.459, 5.885], [10.147, 2.132, 8.008], [3.834, 5.527, 10.887], [4.686, 3.202, 9.056], [3.798, 1.894, 8.724], [7.334, 9.096, 14.807], [0.446, 9.564, 11.377], [7.59, 7.751, 10.778], [9.267, 1.724, 21.471], [5.343, 10.56, 22.172], [8.871, 2.632, 18.716], [4.069, 3.418, 23.369], [5.542, 6.881, 21.859], [3.884, 10.6, 16.426], [9.581, 8.571, 21.044], [2.716, 1.63, 19.594], [1.588, 3.262, 15.281], [10.5, 5.257, 18.502], [3.993, 10.761, 19.164], [2.963, 8.443, 23.115], [9.852, 7.894, 18.552], [1.175, 5.094, 21.676], [5.436, 3.348, 21.829], [7.896, 1.681, 23.007], [0.505, 7.09, 21.659], [5.864, 9.594, 15.4], [9.049, 10.578, 19.396], [1.849, 4.716, 13.816], [2.722, 5.097, 22.978], [3.524, 10.398, 23.564], [9.064, 4.546, 21.143], [7.245, 7.55, 20.871], [0.104, 3.292, 21.936], [5.134, 9.893, 17.784], [6.142, 8.829, 22.66], [6.991, 6.668, 23.356], [3.929, 5.001, 21.333], [6.457, 5.066, 21.452], [6.493, 0.996, 17.677], [8.857, 10.202, 22.969], [1.268, 9.038, 22.206], [1.876, 4.886, 19.424], [7.156, 4.408, 17.418], [7.002, 6.339, 16.708], [7.992, 4.44, 19.251], [8.118, 8.302, 22.53], [10.406, 1.624, 12.46], [9.265, 3.351, 23.488], [5.082, 6.502, 16.171], [1.592, 3.427, 23.541], [1.693, 6.852, 23.42], [1.247, 1.435, 22.0], [6.537, 9.992, 20.016], [7.958, 8.456, 19.24], [7.788, 6.394, 18.706], [3.428, 4.988, 15.113], [10.354, 10.531, 21.407], [3.996, 8.471, 21.457], [6.601, 8.384, 17.759], [7.313, 1.32, 19.433], [6.28, 0.738, 23.746], [3.032, 6.833, 16.159], [0.405, 9.919, 17.297], [3.35, 3.42, 19.044], [7.149, 4.946, 14.96], [1.57, 8.661, 18.533], [10.414, 1.336, 18.303], [1.154, 10.582, 19.685], [8.029, 4.994, 22.854], [2.638, 5.293, 17.592], [6.56, 1.62, 21.442], [1.606, 7.042, 19.904], [9.208, 6.349, 16.351], [6.79, 3.433, 23.337], [9.421, 6.727, 22.866], [3.946, 1.622, 21.493], [4.148, 6.709, 23.378], [3.012, 3.421, 16.736], [2.822, 1.817, 23.14], [1.784, 1.905, 17.74], [6.796, 2.782, 16.08], [8.141, 2.409, 14.395], [1.528, 6.579, 14.557], [7.457, 3.228, 12.633], [10.323, 4.391, 13.617], [8.542, 9.443, 15.905], [1.32, 8.534, 13.567], [4.265, 1.94, 12.428], [0.312, 10.263, 14.637], [1.124, 7.288, 17.062], [0.951, 3.061, 20.001], [9.624, 1.286, 16.431], [7.25, 7.467, 14.807], [9.009, 6.071, 14.121], [5.471, 3.455, 13.33], [5.304, 5.512, 14.029], [3.367, 8.528, 14.89], [3.362, 8.314, 17.784], [8.866, 9.101, 11.821], [10.282, 2.249, 14.469]]}, "notes_on_the_results": {"known_limit": "Where our DFT code holds a lanthanide's 4f shell in the core, it uses pslibrary's PAW files with an added f projector. That projector was set by agreement with VASP, so a repeat in VASP isn't wholly independent. "}, "run_times": ["melt and quench of 2 cells with the learned potential PET-MAD, 64 runs (164 atoms): 2,412 to 5,199 s each on 4 vCPUs (AMD EPYC, Intel Xeon).", "r²SCAN relaxation in our DFT code, 128 runs (164 atoms): 117 to 1,041 s each on 16 vCPUs (AMD EPYC, Intel Xeon).", "HSE06 single point in our DFT code, 4 runs (164 atoms): 493 to 879 s each on 16 vCPUs (AMD EPYC, Intel Xeon)."]}